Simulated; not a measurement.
{"formula": "CuGa2Se3I", "space_group": "Cm", "property": "relaxed structure and formation energy", "method": {"name": "r²SCAN+rVV10", "program": "dft"}, "notes": ["A learned potential took the relaxation's first steps, and DFT finished it. No distortion of lower symmetry was looked for, except any that an order of spins or orbitals brings, so the crystal may be unstable against one.", "The values with spin–orbit coupling rest on a further run, with no atom moved. All the others leave it out.", "The hull is built from a list of measured and predicted phases of these elements, in the same method. Most of those were relaxed by a learned potential and then loosely by DFT, which in a few left the potential's cell as it was.", "In our tests the cohesive energies of 22 transition metals missed by 0.4 eV per atom on average, and a compound carries its elements' errors in proportion.", "A label such as Ga1 counts that element's sites, in the structure's order.", "Our list of phases has no other structure of this formula, so none was compared.", "r²SCAN binds monovalent Cu in halides too weakly against divalent Cu and the metal, by 0.3 to 0.5 eV for each Cu atom in our tests against measurement. So it makes the real CuCl, CuBr and CuI unstable, and halides with less Cu too stable.", "r²SCAN+rVV10 puts Cu's and Ag's filled d levels too high, so such a compound's gap is typically 0.6 to 1.1 eV too narrow, and can close."], "structure": {"cell": {"a": 13.103, "b": 3.887, "c": 6.947, "beta": 99.4}, "sites": [["Cu", "2a", 0, 0, 0], ["Ga", "2a", 0.2619, 0, 0.7282], ["Ga", "2a", 0.5083, 0, 0.4934], ["Se", "2a", 0.4476, 0, 0.8071], ["Se", "2a", 0.6989, 0, 0.5292], ["Se", "2a", 0.9429, 0, 0.3079], ["I", "2a", 0.202, 0, 0.0595]], "relaxed_in": "r²SCAN+rVV10", "before_relaxation": {"source": "a calculated one, made by putting other elements into a structure from the Materials Project or the Crystallography Open Database and relaxing it with the learned potential PET-OMat", "space_group": "Cm", "cell": {"a": 13.359, "b": 3.963, "c": 7.058, "beta": 99.56}, "sites": [["Cu", "2a", 0, 0, 0], ["Ga", "2a", 0.2621, 0, 0.7273], ["Ga", "2a", 0.5098, 0, 0.4944], ["Se", "2a", 0.4479, 0, 0.8093], ["Se", "2a", 0.6995, 0, 0.5288], ["Se", "2a", 0.9446, 0, 0.3085], ["I", "2a", 0.2007, 0, 0.056]]}}, "values": {"formation_energy_eV_per_atom": -0.575, "energy_above_hull_meV_per_atom": 21, "cohesive_energy_eV_per_atom": 3.4, "band_gap_eV": 0.84, "gap_is_direct": false, "least_direct_gap_eV": 0.85, "density_g_per_cm3": 5.39, "volume_Å3_per_atom": 24.93, "magnetic_order": "none", "formation_energy_with_spin_orbit_eV_per_atom": -0.571, "band_gap_with_spin_orbit_eV": 0.83, "least_direct_gap_with_spin_orbit_eV": 0.83, "dimensions_of_bonding": 3, "is_polar": true, "nearest_neighbours_Å": {"Cu–Se": 2.38, "Ga–Se": 2.4, "Ga–I": 2.55}, "neighbours": {"Cu": "3 Se (1 at 2.38 and 2 at 2.40 Å) and 1 I at 2.61 Å [CuSe₃I tetrahedron, angles 106 to 114°]", "Ga1": "3 Se (1 at 2.40 and 2 at 2.45 Å) and 1 I at 2.55 Å [GaSe₃I tetrahedron, angles 104 to 113°]", "Ga2": "4 Se (2 at 2.41, 1 at 2.44 and 1 at 2.47 Å) [GaSe₄ tetrahedron]", "Se1": "2 Cu at 2.40 Å and 2 Ga at 2.40 and 2.44 Å", "Se2": "3 Ga (2 at 2.45 and 1 at 2.47 Å)", "Se3": "1 Cu at 2.38 Å and 2 Ga at 2.41 Å", "I": "1 Ga at 2.55 Å and 1 Cu at 2.61 Å (Ga–I–Cu 108°)"}, "shortest_distances_of_other_pairs_Å": {"Ga–Ga": 3.85, "Cu–Cu": 3.89, "Cu–Ga": 3.89}, "lowest_mixture_of_other_formulas": [{"formula": "CuGaSe2", "space_group": "I-42d", "share_of_atoms": 0.571, "formation_energy_eV_per_atom": -0.561, "structure_is_from": "the Materials Project"}, {"formula": "GaSeI", "space_group": "Pca2_1", "share_of_atoms": 0.429, "formation_energy_eV_per_atom": -0.644, "structure_is_from": "our own calculations"}], "energy_above_that_mixture_meV_per_atom": 21}, "notes_on_the_results": {"notes": ["Through its 3 Se and 1 I, Cu shares corners with 2 Cu (Cu–Se–Cu 108°) and 7 Ga. Through its 3 Se and 1 I, Ga1 shares corners with 3 Cu and 5 Ga (Ga–Se–Ga 105 to 107°). Through its 4 Se, Ga2 shares corners with 4 Cu and 5 Ga (Ga–Se–Ga 105 to 107°).", "The formation energy is relative to fcc Cu, α-Ga, trigonal Se and solid I₂.", "No moments survive from a start with parallel spins.", "The band gap is indirect, from the zone-boundary point k = (1, 0, 0) to Γ. The least direct gap lies at Γ. Here k is in the reciprocal axes of the conventional cell."], "on_the_method": {"known_error": "On compounds with a large volume per atom in our tests, it missed measured formation enthalpies by 0.06 eV per atom and volumes by 1.7% on average. Its competing phases and elements may have used any of our builds. Put on one zero, their energies agreed within 0.13 meV per atom in nine of ten, but about one magnetic run in fifty ended in another state."}}, "run_times": {"relaxation_and_ground_state": ["The learned potential PET-MAD, first guess at the structure, which DFT may not use (7 atoms): 9 s on 4 vCPUs (Intel Xeon).", "r²SCAN+rVV10 single point, 4 runs (7 atoms): from 16 s (80 k-points) to 45 s (288 k-points) on 4 vCPUs (Intel Xeon), summing to 1.8 min.", "r²SCAN+rVV10 relaxation (7 atoms, 120 k-points, 6 steps): 15 s on 16 vCPUs (Intel Xeon).", "r²SCAN+rVV10 single point with band energies (7 atoms, 128 k-points, bands at 180 k-points): 27 s on 16 vCPUs (Intel Xeon).", "r²SCAN+rVV10 single point with band energies (7 atoms, 128 k-points, bands at 21 k-points): 22 s on 4 vCPUs (Intel Xeon).", "r²SCAN+rVV10+SOC single point with band energies (7 atoms, 80 k-points, bands at 9 k-points): 16 s on 16 vCPUs (Intel Xeon).", "Together these used 25 vCPU-minutes."]}}